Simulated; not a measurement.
{"material": "amorphous Al₀.₅B₀.₅O₁.₀₉N₀.₂₇ on GaN", "family": "amorphous insulators on GaN and silicon carbide", "design": {"channel": "GaN", "host": "B", "guest": "Al", "share": 0.5, "nitrogen": 0.2}, "what": "one cell of amorphous Al₀.₅B₀.₅O₁.₀₉N₀.₂₇", "formula": "Al28B28N16O60", "method": "Quenched from the melt with the learned potential PET-MAD, which also gave the vibrations, and relaxed with its cell in r²SCAN (our DFT code). The gap with vibrations is from one snapshot, so its difference from the gap at rest is noisy. A gap is at Γ. It passes over one filled level for every 20 anions, and up to as many empty ones that are spread over fewer than ten atoms. The optical permittivity is from r²SCAN in VASP.", "check_against_measurements": {"summary": "Barriers for holes were compared with 18 photoemission values from three groups, mostly of simple oxides on GaN. A change of insulator within one group's values was 0.63 eV off, against 1.03 eV for predicting no change, but among the metal oxides alone it was hardly better than predicting no change. Barriers for electrons failed the same check (1.6 eV off, no better than no change), and oxynitrides, the interface's own dipole and the other properties are unchecked.", "properties": {"barrier for holes": {"bar": "missed, with an error in a change of 0.63 eV, where 0.5 was allowed and predicting no change gives 1.03", "least_change_taken_as_resolved": "0.65 eV"}}, "failed": {"barrier for electrons": "an error in a change of 1.63 eV, against a bar of 0.50 and 1.60 for predicting no change"}}, "known_limit": "Against 12 measured cases on GaN and SiC, ten of this method's conduction edges were within about 0.8 eV, as often high as low. MgO's was about 3 eV too low, and that of an oxide of Al and Ti 1.5 eV too high. So a change in the barrier for electrons between insulators was no better than predicting none.", "caveats": ["By our own rule, a cell is partly crystallised if its cations' strongest Bragg peak is over half a perfect crystal's. Glassy ones have 0.15 to 0.4 of it, and some lie between.", "The hybrid's gaps of these glasses can miss those of real films by about 2 eV either way. Silica's is 9.9 eV against a measured 8.9 (Afanas'ev and Stesmans, 2000), and MgO's barriers on GaN are 2.3 eV for holes and 0.1 for electrons, against a measured 1.2 and 2.8 (Supardan and colleagues, 2019)."], "quench_ps": 14.1, "partly_crystallised": false, "density_g_cm3": 2.173, "optical_permittivity_zz": 2.401, "gap_ev": {"r2scan": 4.739, "hse06": 5.693, "dielectric_dependent_pbe0": 7.949, "dielectric_dependent_pbe0_with_vibrations": 7.749}, "cations": {"Al": {"anions_around": 4.214, "median_bond_angstrom": 1.806}, "B": {"anions_around": 3.036, "median_bond_angstrom": 1.408}}, "largest_force_left_ev_angstrom": 0.056, "structure_from_learned_potential": {"lattice_angstrom": [[12.01, 0.0, 0.0], [0.0, 12.01, 0.0], [0.0, 0.0, 12.01]], "sites_fractional": [["O", 0.5413, 0.9215, 0.1719], ["Al", 0.0387, 0.7133, 0.068], ["Al", 0.4017, 0.8863, 0.9052], ["B", 0.9081, 0.0224, 0.6678], ["O", 0.7092, 0.3445, 0.706], ["N", 0.3001, 0.7864, 0.9639], ["O", 0.3127, 0.9071, 0.5117], ["O", 0.9716, 0.3536, 0.6128], ["Al", 0.3633, 0.1278, 0.0336], ["O", 0.0557, 0.6364, 0.204], ["Al", 0.3719, 0.8096, 0.6155], ["O", 0.0212, 0.9907, 0.3431], ["O", 0.544, 0.3268, 0.0683], ["B", 0.4159, 0.9854, 0.7159], ["N", 0.3806, 0.8877, 0.7472], ["N", 0.7316, 0.0613, 0.4777], ["O", 0.8049, 0.3101, 0.2766], ["B", 0.111, 0.4308, 0.1374], ["Al", 0.1674, 0.6558, 0.693], ["O", 0.4081, 0.4993, 0.0211], ["O", 0.0632, 0.1186, 0.2259], ["O", 0.653, 0.1155, 0.271], ["B", 0.7425, 0.3065, 0.0033], ["O", 0.8647, 0.559, 0.1963], ["O", 0.1551, 0.1256, 0.6123], ["Al", 0.7584, 0.9221, 0.5295], ["N", 0.8572, 0.0784, 0.2408], ["O", 0.864, 0.6794, 0.5551], ["Al", 0.3173, 0.5527, 0.1116], ["B", 0.5967, 0.7681, 0.5853], ["Al", 0.5319, 0.0659, 0.22], ["B", 0.2982, 0.4994, 0.7455], ["O", 0.8641, 0.9051, 0.4189], ["B", 0.5877, 0.064, 0.7224], ["B", 0.2373, 0.2077, 0.5959], ["O", 0.3709, 0.0227, 0.9404], ["Al", 0.9558, 0.7886, 0.6063], ["Al", 0.1931, 0.5888, 0.2897], ["N", 0.6933, 0.8236, 0.0781], ["Al", 0.1315, 0.5113, 0.9218], ["O", 0.0108, 0.0388, 0.7137], ["O", 0.8044, 0.5035, 0.5376], ["B", 0.9774, 0.9097, 0.4231], ["Al", 0.5843, 0.2859, 0.7693], ["B", 0.3319, 0.7152, 0.3139], ["O", 0.0274, 0.6971, 0.7064], ["O", 0.4908, 0.2742, 0.6264], ["B", 0.9752, 0.5539, 0.2101], ["O", 0.3135, 0.217, 0.7044], ["Al", 0.756, 0.0121, 0.3341], ["O", 0.4031, 0.5327, 0.7384], ["O", 0.2375, 0.7435, 0.6056], ["O", 0.2252, 0.7208, 0.3748], ["B", 0.8846, 0.5779, 0.5008], ["O", 0.4099, 0.4433, 0.5353], ["Al", 0.2573, 0.44, 0.5255], ["B", 0.4115, 0.1787, 0.6368], ["Al", 0.3213, 0.2932, 0.828], ["B", 0.4928, 0.3596, 0.5415], ["B", 0.3059, 0.0821, 0.2603], ["O", 0.698, 0.3306, 0.8942], ["B", 0.9238, 0.3082, 0.5262], ["O", 0.6366, 0.9642, 0.7102], ["O", 0.2215, 0.6435, 0.8262], ["O", 0.6409, 0.8376, 0.5099], ["O", 0.8247, 0.5926, 0.7723], ["N", 0.8038, 0.2676, 0.4992], ["O", 0.9679, 0.5537, 0.4312], ["O", 0.8583, 0.1185, 0.6271], ["Al", 0.7311, 0.8622, 0.7477], ["B", 0.6479, 0.8743, 0.1789], ["O", 0.7364, 0.8365, 0.8877], ["N", 0.3275, 0.6313, 0.2347], ["O", 0.2181, 0.6056, 0.009], ["O", 0.5414, 0.8514, 0.9362], ["Al", 0.3331, 0.0358, 0.4452], ["O", 0.4673, 0.3354, 0.8382], ["O", 0.2553, 0.4269, 0.8267], ["N", 0.7028, 0.21, 0.0619], ["O", 0.8786, 0.3271, 0.8204], ["N", 0.0463, 0.8492, 0.4963], ["N", 0.8565, 0.9059, 0.6572], ["O", 0.6764, 0.7411, 0.6747], ["O", 0.2097, 0.4668, 0.1824], ["O", 0.136, 0.8146, 0.0822], ["B", 0.2532, 0.686, 0.9298], ["O", 0.2115, 0.3084, 0.55], ["B", 0.966, 0.0672, 0.2564], ["N", 0.4704, 0.0766, 0.6793], ["Al", 0.1929, 0.8165, 0.4835], ["Al", 0.0396, 0.4343, 0.3797], ["O", 0.0441, 0.4797, 0.8019], ["O", 0.3328, 0.259, 0.9707], ["O", 0.4117, 0.7896, 0.3379], ["O", 0.3081, 0.8845, 0.1436], ["Al", 0.4416, 0.3708, 0.9824], ["O", 0.0954, 0.4158, 0.0282], ["O", 0.5083, 0.1368, 0.0931], ["O", 0.1779, 0.4881, 0.4069], ["O", 0.3451, 0.1538, 0.5365], ["O", 0.2249, 0.5221, 0.6497], ["B", 0.6483, 0.8383, 0.96], ["Al", 0.412, 0.8904, 0.2391], ["Al", 0.4878, 0.5719, 0.6268], ["O", 0.6306, 0.1504, 0.7766], ["B", 0.7727, 0.3385, 0.805], ["O", 0.2927, 0.125, 0.1593], ["Al", 0.9588, 0.6041, 0.8119], ["Al", 0.8645, 0.4114, 0.177], ["Al", 0.7602, 0.1818, 0.1971], ["N", 0.2222, 0.0635, 0.3464], ["N", 0.9652, 0.3095, 0.4131], ["N", 0.4879, 0.7178, 0.5892], ["B", 0.7908, 0.1428, 0.5334], ["Al", 0.7485, 0.6099, 0.6529], ["O", 0.0177, 0.6298, 0.9464], ["N", 0.4123, 0.0361, 0.3068], ["Al", 0.0034, 0.3436, 0.7535], ["N", 0.0163, 0.4354, 0.2202], ["B", 0.8037, 0.799, 0.0786], ["B", 0.852, 0.2916, 0.3834], ["B", 0.1162, 0.0609, 0.3096], ["O", 0.5864, 0.3677, 0.4842], ["Al", 0.707, 0.3942, 0.5621], ["B", 0.0816, 0.1321, 0.6998], ["O", 0.7072, 0.8893, 0.2701], ["O", 0.8193, 0.3752, 0.0475], ["B", 0.2474, 0.8288, 0.0665], ["B", 0.5848, 0.2238, 0.0719], ["O", 0.0835, 0.2226, 0.7687], ["O", 0.9048, 0.7773, 0.0831], ["O", 0.6254, 0.5247, 0.6314]]}, "structure_after_r2scan": {"lattice_angstrom": [[12.118, 0.055, -0.068], [0.055, 11.879, -0.304], [-0.068, -0.304, 11.914]], "sites_fractional": [["O", 0.5344, 0.9258, 0.1728], ["Al", 0.0316, 0.7153, 0.074], ["Al", 0.3953, 0.8915, 0.9095], ["B", 0.9098, 0.0213, 0.6664], ["O", 0.7107, 0.3458, 0.7061], ["N", 0.2919, 0.7924, 0.9647], ["O", 0.3084, 0.9124, 0.5146], ["O", 0.9742, 0.3514, 0.6114], ["Al", 0.36, 0.1437, 0.0411], ["O", 0.0553, 0.634, 0.2032], ["Al", 0.371, 0.8123, 0.6141], ["O", 0.0197, 0.9778, 0.3394], ["O", 0.5546, 0.3349, 0.0765], ["B", 0.4091, 0.9913, 0.7233], ["N", 0.3757, 0.8924, 0.7507], ["N", 0.7302, 0.0571, 0.4797], ["O", 0.8122, 0.3009, 0.2719], ["B", 0.116, 0.4257, 0.1337], ["Al", 0.1686, 0.6611, 0.688], ["O", 0.4212, 0.5128, 0.0245], ["O", 0.0588, 0.0909, 0.211], ["O", 0.6557, 0.1149, 0.2705], ["B", 0.7468, 0.2931, 0.0011], ["O", 0.869, 0.5496, 0.1961], ["O", 0.159, 0.1246, 0.6117], ["Al", 0.7565, 0.9162, 0.5266], ["N", 0.8546, 0.063, 0.2361], ["O", 0.8653, 0.6769, 0.5554], ["Al", 0.318, 0.5565, 0.1075], ["B", 0.5953, 0.7652, 0.5824], ["Al", 0.5284, 0.0746, 0.2256], ["B", 0.2981, 0.5259, 0.7595], ["O", 0.862, 0.8983, 0.4157], ["B", 0.5833, 0.0634, 0.7203], ["B", 0.2376, 0.2105, 0.5968], ["O", 0.3656, 0.0299, 0.9503], ["Al", 0.9551, 0.788, 0.609], ["Al", 0.1974, 0.5865, 0.2917], ["N", 0.6847, 0.8224, 0.0767], ["Al", 0.1313, 0.5035, 0.9218], ["O", 0.0153, 0.0343, 0.7069], ["O", 0.8036, 0.4997, 0.5349], ["B", 0.9739, 0.9031, 0.4227], ["Al", 0.5878, 0.2881, 0.7682], ["B", 0.3275, 0.7237, 0.3141], ["O", 0.0301, 0.6996, 0.7095], ["O", 0.4922, 0.2739, 0.6297], ["B", 0.9788, 0.5487, 0.21], ["O", 0.3133, 0.2282, 0.7075], ["Al", 0.7534, 0.0078, 0.3333], ["O", 0.4073, 0.5388, 0.7421], ["O", 0.2359, 0.7496, 0.6052], ["O", 0.2225, 0.7247, 0.3758], ["B", 0.8854, 0.5717, 0.5011], ["O", 0.4131, 0.4383, 0.5353], ["Al", 0.2612, 0.4385, 0.5285], ["B", 0.41, 0.1826, 0.6411], ["Al", 0.3284, 0.3098, 0.8322], ["B", 0.4951, 0.3535, 0.5422], ["B", 0.2995, 0.0934, 0.2622], ["O", 0.7023, 0.3247, 0.8946], ["B", 0.9291, 0.3028, 0.5218], ["O", 0.6281, 0.9602, 0.7058], ["O", 0.2438, 0.6441, 0.814], ["O", 0.6409, 0.83, 0.5065], ["O", 0.8289, 0.5959, 0.7703], ["N", 0.8102, 0.2621, 0.4943], ["O", 0.9702, 0.5443, 0.4341], ["O", 0.8636, 0.1187, 0.6253], ["Al", 0.7278, 0.8659, 0.7471], ["B", 0.638, 0.8729, 0.1797], ["O", 0.729, 0.8435, 0.8877], ["N", 0.3262, 0.6354, 0.2347], ["O", 0.2225, 0.6044, 0.9999], ["O", 0.5344, 0.8537, 0.9363], ["Al", 0.3276, 0.0368, 0.4442], ["O", 0.4752, 0.342, 0.8429], ["O", 0.2575, 0.441, 0.8333], ["N", 0.6996, 0.2004, 0.0572], ["O", 0.8806, 0.3329, 0.8194], ["N", 0.042, 0.8483, 0.4993], ["N", 0.8538, 0.9066, 0.6588], ["O", 0.6756, 0.7402, 0.6725], ["O", 0.2144, 0.467, 0.1759], ["O", 0.1281, 0.8174, 0.0853], ["B", 0.2578, 0.6863, 0.9271], ["O", 0.2086, 0.3087, 0.5483], ["B", 0.9631, 0.0462, 0.2493], ["N", 0.4642, 0.0804, 0.6866], ["Al", 0.1887, 0.823, 0.4875], ["Al", 0.0475, 0.4265, 0.3795], ["O", 0.047, 0.4797, 0.7981], ["O", 0.3412, 0.2744, 0.9753], ["O", 0.4038, 0.8028, 0.3375], ["O", 0.297, 0.8949, 0.1476], ["Al", 0.4557, 0.3805, 0.9889], ["O", 0.097, 0.4089, 0.0233], ["O", 0.5037, 0.1489, 0.103], ["O", 0.1836, 0.4855, 0.4058], ["O", 0.3446, 0.1567, 0.5382], ["O", 0.2282, 0.5277, 0.649], ["B", 0.641, 0.8408, 0.9586], ["Al", 0.4056, 0.8995, 0.2379], ["Al", 0.4889, 0.5717, 0.6301], ["O", 0.634, 0.1512, 0.7698], ["B", 0.7751, 0.3386, 0.8051], ["O", 0.2875, 0.1459, 0.1667], ["Al", 0.9622, 0.605, 0.8107], ["Al", 0.8737, 0.3997, 0.1762], ["Al", 0.7621, 0.1707, 0.1913], ["N", 0.2158, 0.0646, 0.3444], ["N", 0.9711, 0.3018, 0.4088], ["N", 0.4868, 0.7174, 0.5871], ["B", 0.7937, 0.1401, 0.5324], ["Al", 0.7483, 0.6083, 0.6522], ["O", 0.0206, 0.6297, 0.9479], ["N", 0.4067, 0.0484, 0.3078], ["Al", 0.0034, 0.3417, 0.7517], ["N", 0.0244, 0.4298, 0.2187], ["B", 0.7948, 0.7976, 0.0807], ["B", 0.8594, 0.2826, 0.3786], ["B", 0.1132, 0.0469, 0.3014], ["O", 0.5877, 0.3538, 0.4841], ["Al", 0.7084, 0.3895, 0.56], ["B", 0.0843, 0.1293, 0.6977], ["O", 0.6963, 0.8831, 0.2738], ["O", 0.8319, 0.3521, 0.0464], ["B", 0.2376, 0.835, 0.0686], ["B", 0.586, 0.2269, 0.0766], ["O", 0.0809, 0.2207, 0.7708], ["O", 0.8954, 0.776, 0.0878], ["O", 0.6261, 0.523, 0.6295]]}, "run_times": ["r²SCAN and HSE06 on the channel's crystal in our DFT code (4 atoms): 11 s on 16 vCPUs (Intel Xeon).", "melt, quench and vibrations of the glass with PET-MAD, 6 runs (132 atoms): 3,272 to 4,086 s each on 4 vCPUs (AMD EPYC).", "r²SCAN relaxation of the glass in our DFT code, 6 runs (132 atoms): 160 to 416 s each on 16 vCPUs (AMD EPYC, Intel Xeon).", "levels of the glass in our DFT code, once with HSE06 and twice with dielectric-dependent PBE0, 6 runs (132 atoms): 178 to 920 s each on 16 vCPUs (AMD EPYC, Intel Xeon).", "melt and quench of the insulator on the channel with PET-MAD, 10 runs (318 atoms): 920 to 4,682 s each on 16 vCPUs (AMD EPYC, Intel Xeon).", "r²SCAN relaxation of the stack in our DFT code, 10 runs (408 atoms): 345 to 1,339 s each on 16 vCPUs (AMD EPYC, Intel Xeon)."]}